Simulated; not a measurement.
{"film": "amorphous In–Zn oxide (In:Zn = 2:1)", "defect": "one F in place of an O", "method": "Plane-wave PAW DFT in our DFT code, at the one k-point (¼, ¼, ¼) and at the film's own fixed lattice. r²SCAN found the structures, with the middle of a smooth cutoff at 330 eV in the searches and then at 540 eV. HSE06, DD-PBE0 and HISS are single points at those structures, at 510 eV. DD-PBE0 has 1/ε∞ = 0.246 of exact exchange, by the film's calculated ε∞, and HISS is a double range-separated hybrid. An even number of electrons was relaxed without spin, and then tested for a lower magnetic state in r²SCAN, but not in the hybrids. \"HSE06, relaxed\" is no single point, but has each structure converged again in HSE06. At each charge DFT relaxed starting structures about the site. Where a first round of those gave a form of the wanted sort, with an even number of electrons, a learned potential proposed more. The lowest form of that sort was taken, which needn't be the lowest in the cell. Where hops were searched, it then settled, step by step, into any lower minimum that it reaches with its charge kept, either over less than 0.2 eV or, if that minimum is no hop away, by a way no higher than its lowest hop. The film wasn't annealed about it. At +1 it's the ion F⁻ at the chosen O's site, or within 2.5 Å of it. At −1, r²SCAN searched for a form that traps two further electrons on metals, of which one lies within 4.2 Å of that site or of the ion. Where there is none, or the level (+1/−1) lies over the conduction edge, it's a shallow donor as far as this search shows, and any such trap is at most metastable. Its starts had the ion at or beside its site, so that form and level are for an ion that has had no time to diffuse away. Parting into a neutral vacancy and a distant ion is often lower, and is estimated apart, where both were calculated. That adds the vacancy's formation energy to that of the added ion that is its cell's lowest in r²SCAN, with no interaction or barrier. Charge 0 wasn't searched, since all three traps of one electron that we tested gave it to the band in a larger cell. A formation energy has the Fermi level at the same method's conduction edge, counts F from ½F₂ and O from ½O₂ at rest, and has Kumagai and Oba's correction for a charge's images. A level (q/q′) is the Fermi level at which those charges' lowest forms tie. Unless they say otherwise, levels are counted from the same method's conduction edge in the perfect cell, with its atoms at rest, so a positive one is in the band. The valence edge is that cell's highest filled level, and a level under it means that the holes would rather be in the band. Two charges' forms may lie at different places, and what is calculated from both then includes the energy of that move. A site that has no such form, as one that traps nothing, has no value. Two sites that lead to one form count once. Each quantity is over the sites that have it in all the methods shown, if there are at least four, and a method that lacks over a fifth of its sites isn't shown. Any groups are by the metals about the defect's anion, or for a level or a filling about the O that was taken out.", "film's_making": "The film is modelled by 8 cubic, periodic and stoichiometric cells of 168 atoms, with no surface and no hydrogen of their own. A learned potential cooled each from a melt, at 30 K/ps from 1,900 to 700 K, at no pressure. Most compositions were cooled more slowly, but those like this one then tend to crystallise. r²SCAN relaxed the cells to zero pressure, though a cube keeps a shear stress of about 1 GPa, and aged them: it put a vacancy (neutral, and +2) or a proton at each O, or a hydride beside each metal atom, relaxed, undid that and relaxed again, and kept any form that was over 0.04 eV lower with no O–O or metal–metal bond. A wider search can still find lower ones. A sputtered or ALD film isn't made so, and its structure may differ.", "known_errors": {"levels": "At 30 sites of ten such defects in three compositions, r²SCAN's search was repeated with up to twice the starts and other random shakes. Of their 55 forms, 51 kept their energy within 0.05 eV. The other four differed by 0.3 to 0.5 eV (20 to 35% of r²SCAN's mean gap), two each way, so a search can miss a lower form. The two that fell were among the five traps beside F or Cl, so the level (+1/−1) may well be too high, there by 0.15 eV. In cells four times as large, relaxed again in r²SCAN at the lower cutoff and with no new search, 55 formation energies moved by 0.13 eV, and 39 levels by 0.12 (root mean squares; both about 9% of that gap). Those of charged added O, of two holes and of two trapped electrons moved by up to 0.5. At the same structures, 16 r²SCAN levels differed in VASP by 0.04 eV, and 47 formation energies by 0.08 (root mean squares; 3 and 6% of that gap). From each method's conduction edge, 27 two-electron levels of added O, and of N, F or Cl in an O's place, lay on average 0.60 eV higher in r²SCAN than in the RPA with G₀W₀'s edge, and 0.42 higher in HSE06 (20 and 14% of G₀W₀'s gap). DD-PBE0's and HISS's differed from the RPA's by 2 and 4% of it (root mean squares)."}, "lab_check": {"levels": "No energy or level of this defect in an amorphous film was compared with a measurement, so those and their trends with composition are unchecked. In crystals, the enthalpies of making ZnF₂ and GaF₃ from their metals' oxides and F₂, with O₂ given off, were compared with measured ones, at 298 K and with r²SCAN's harmonic modes. HSE06's were 2.5% off (0.05 eV for each F; a root mean square), within our bar of 0.2 eV, r²SCAN's and DD-PBE0's 3%, and HISS's 6%. In crystalline In₂O₃ and ZnO, r²SCAN's search found no form that traps further electrons. That agrees with measured films of In₂O₃ and (Mg,Zn)O, in which F is a shallow donor, though most of their F gives no carrier. HSE06's gap of amorphous InGaZnO₄ is 21% under measured ones, and DD-PBE0's and HISS's are 8 to 9% over."}, "density_g/cm³": 6.48, "sites": "16 in 8 cells, each an O that was chosen at random, apart from its cell's others", "of_which_had_their_hops_searched,_and_so_could_settle_lower": 16, "mean_gap_eV": {"r²SCAN": 0.86, "HSE06": 1.9, "DD-PBE0": 2.55, "HISS": 2.79, "HSE06, relaxed": 1.98}, "sites_with_a_form_from_r²SCAN's_search,_by_charge": {"+1": 16, "−1": 8}, "sites_with_no_trap_for_further_electrons_at_the_defect_in_r²SCAN,_which_alone_searched_them": 8, "sites_with_both_even_charges,_by_the_stablest_at_the_conduction_edge": {"r²SCAN": {"+1": 8}, "HSE06": {"+1": 8}, "DD-PBE0": {"+1": 8}, "HISS": {"+1": 8}, "HSE06, relaxed": {"+1": 8}}, "the formation energy at charge +1, in eV": {"sites": 15, "mean": {"r²SCAN": -1.84, "HSE06": -1.65, "DD-PBE0": -1.36, "HISS": -1.32, "HSE06, relaxed": -1.6}, "standard_deviation": {"r²SCAN": 0.25, "HSE06": 0.25, "DD-PBE0": 0.26, "HISS": 0.3, "HSE06, relaxed": 0.25}, "least": {"r²SCAN": -2.37, "HSE06": -2.17, "DD-PBE0": -1.89, "HISS": -1.94, "HSE06, relaxed": -2.11}, "most": {"r²SCAN": -1.4, "HSE06": -1.25, "DD-PBE0": -0.96, "HISS": -0.91, "HSE06, relaxed": -1.2}, "HSE06's_mean_by_the_metals": {"In2": "-1.47 at 3 sites", "In2Zn2": "-1.53 at 3 sites", "In3": "-1.82 at 6 sites"}, "note": "At 8 of the 16 sites r²SCAN found no trap for further electrons at the defect."}, "the Fermi level at which the ion at charge +1 would take two electrons and part into a neutral vacancy and a distant ion, from the conduction edge, in eV": {"sites": 11, "mean": {"HSE06": 0.87, "DD-PBE0": 0.58, "HISS": 0.58, "HSE06, relaxed": 0.82}, "standard_deviation": {"r²SCAN": 0.25, "HSE06": 0.27, "DD-PBE0": 0.27, "HISS": 0.33, "HSE06, relaxed": 0.27}, "least": {"r²SCAN": 0.83, "HSE06": 0.6, "DD-PBE0": 0.31, "HISS": 0.19, "HSE06, relaxed": 0.54}, "most": {"r²SCAN": 1.53, "HSE06": 1.38, "DD-PBE0": 1.09, "HISS": 1.17, "HSE06, relaxed": 1.32}, "HSE06's_mean_by_the_metals": {"In3Zn": "1.11 at 3 sites", "In4": "0.76 at 3 sites"}, "note": "Those that have it needn't be typical. At 3 of the 11 the vacancy is shallow in r²SCAN."}, "the energy of filling the same site's vacancy from ½F₂, from charge 0 to +1, with electrons at the conduction edge, in eV": {"sites": 11, "mean": {"HSE06": -4.72, "DD-PBE0": -4.45, "HISS": -4.83, "HSE06, relaxed": -4.65}, "standard_deviation": {"HSE06": 0.59, "DD-PBE0": 0.6, "HISS": 0.72, "HSE06, relaxed": 0.58}, "least": {"r²SCAN": -6.32, "HSE06": -5.91, "DD-PBE0": -5.65, "HISS": -6.16, "HSE06, relaxed": -5.83}, "HSE06's_mean_by_the_metals": {"In3Zn": "-5.30 at 3 sites", "In4": "-4.73 at 3 sites"}, "note": "Those that have it needn't be typical."}, "the energy of filling the same site's vacancy from ½F₂, from charge +2 to +1, with electrons at the conduction edge, in eV": {"sites": 13, "mean": {"r²SCAN": -3.91, "HSE06": -3.82, "DD-PBE0": -4.12, "HISS": -4.51, "HSE06, relaxed": -3.85}, "most": {"r²SCAN": -3.08, "HSE06": -2.89, "DD-PBE0": -3.19, "HISS": -3.39, "HSE06, relaxed": -2.91}, "HSE06's_mean_by_the_metals": {"In3Zn": "-3.61 at 3 sites", "In4": "-3.82 at 4 sites"}}, "the level (+1/−1) from the conduction edge, in eV": {"sites": 8, "mean": {"r²SCAN": 1.31, "HSE06": 1.15, "DD-PBE0": 0.86, "HISS": 0.88, "HSE06, relaxed": 1.1}, "standard_deviation": {"r²SCAN": 0.32, "HSE06": 0.32, "DD-PBE0": 0.32, "HISS": 0.33, "HSE06, relaxed": 0.32}, "least": {"r²SCAN": 0.74, "HSE06": 0.59, "DD-PBE0": 0.31, "HISS": 0.33, "HSE06, relaxed": 0.54}, "most": {"r²SCAN": 1.69, "HSE06": 1.56, "DD-PBE0": 1.27, "HISS": 1.27, "HSE06, relaxed": 1.49}, "note": "It leaves out the 8 at which r²SCAN found no trap. At 8 of the 8 the trap is shallow in r²SCAN, and a larger cell may not hold it."}, "the formation energy at charge −1, in eV": {"sites": 8, "mean": {"r²SCAN": 0.78, "HSE06": 0.67, "DD-PBE0": 0.38, "HISS": 0.48, "HSE06, relaxed": 0.62}, "standard_deviation": {"r²SCAN": 0.59, "HSE06": 0.59, "DD-PBE0": 0.59, "HISS": 0.61, "HSE06, relaxed": 0.6}, "least": {"r²SCAN": -0.07, "HSE06": -0.16, "DD-PBE0": -0.44, "HISS": -0.29, "HSE06, relaxed": -0.2}, "most": {"r²SCAN": 1.47, "HSE06": 1.43, "DD-PBE0": 1.16, "HISS": 1.32, "HSE06, relaxed": 1.45}, "note": "Those that have it needn't be typical. At 8 of the 16 sites r²SCAN found no trap for further electrons at the defect. At 8 of the 8 the trap is shallow in r²SCAN, and a larger cell may not hold it."}}